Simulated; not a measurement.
{"formula": "Rb2TiSi6O15", "space_group": "Cc", "property": "electric field gradients and quadrupole couplings", "method": {"name": "r²SCAN", "program": "dft", "known_error": "In our tests on 74 crystals, 83 quadrupole couplings of various elements lay typically 10% from the measured ones, and within 25% four times in five, though small ones can be far off."}, "notes": ["The gradients are for atoms at rest. Vzz is the tensor's principal value of largest size. A coupling is the size of eQVzz/h, for the isotope's tabulated quadrupole moment Q (Stone, IAEA, INDC(NDS)-0833, 2021). A site's number counts its element's sites in the structure's order.", "The remaining notes are on the crystal's structure and ground state.", "In a wide-gap oxide of Ti, V, Nb, Ta, Mo or W, the gap in r²SCAN is typically 0 to 15% below the measured edge of absorption, by our tests."], "values": {"sites": {"Rb1": {"Vzz_1e21_V_per_m2": -5.62, "asymmetry": 0.7, "isotope": "87Rb", "quadrupole_coupling_size_MHz": 18.1, "highest_NQR_line_MHz": 9.79}, "Rb2": {"Vzz_1e21_V_per_m2": -5.49, "asymmetry": 0.56, "isotope": "87Rb", "quadrupole_coupling_size_MHz": 17.7, "highest_NQR_line_MHz": 9.32}, "Ti": {"Vzz_1e21_V_per_m2": 0.77, "asymmetry": 0.34, "Vzz_axis": "at 73° to its shortest bond (to O)", "isotope": "49Ti", "quadrupole_coupling_size_MHz": 4.58, "highest_NQR_line_MHz": 0.97}, "Si1": {"Vzz_1e21_V_per_m2": -1.9, "asymmetry": 0.28}, "Si2": {"Vzz_1e21_V_per_m2": -2.75, "asymmetry": 0.25}, "Si3": {"Vzz_1e21_V_per_m2": -2.86, "asymmetry": 0.15}, "Si4": {"Vzz_1e21_V_per_m2": -2.28, "asymmetry": 0.33}, "Si5": {"Vzz_1e21_V_per_m2": -2.67, "asymmetry": 0.44}, "Si6": {"Vzz_1e21_V_per_m2": -2.51, "asymmetry": 0.39}, "O1": {"Vzz_1e21_V_per_m2": 9.41, "asymmetry": 0.04, "isotope": "17O", "quadrupole_coupling_size_MHz": 5.83, "highest_NQR_line_MHz": 1.75}, "O2": {"Vzz_1e21_V_per_m2": 7.92, "asymmetry": 0.36, "isotope": "17O", "quadrupole_coupling_size_MHz": 4.9, "highest_NQR_line_MHz": 1.43}, "O3": {"Vzz_1e21_V_per_m2": 7.22, "asymmetry": 0.52, "isotope": "17O", "quadrupole_coupling_size_MHz": 4.47, "highest_NQR_line_MHz": 1.28}, "O4": {"Vzz_1e21_V_per_m2": 5.06, "asymmetry": 0.29, "isotope": "17O", "quadrupole_coupling_size_MHz": 3.13, "highest_NQR_line_MHz": 0.925}, "O5": {"Vzz_1e21_V_per_m2": 8.54, "asymmetry": 0.36, "isotope": "17O", "quadrupole_coupling_size_MHz": 5.29, "highest_NQR_line_MHz": 1.55}, "O6": {"Vzz_1e21_V_per_m2": 5.21, "asymmetry": 0.45, "isotope": "17O", "quadrupole_coupling_size_MHz": 3.23, "highest_NQR_line_MHz": 0.934}, "O7": {"Vzz_1e21_V_per_m2": 8.42, "asymmetry": 0.35, "isotope": "17O", "quadrupole_coupling_size_MHz": 5.21, "highest_NQR_line_MHz": 1.53}, "O8": {"Vzz_1e21_V_per_m2": 5.27, "asymmetry": 0.21, "isotope": "17O", "quadrupole_coupling_size_MHz": 3.26, "highest_NQR_line_MHz": 0.971}, "O9": {"Vzz_1e21_V_per_m2": 8.99, "asymmetry": 0.18, "isotope": "17O", "quadrupole_coupling_size_MHz": 5.56, "highest_NQR_line_MHz": 1.66}, "O10": {"Vzz_1e21_V_per_m2": 9.16, "asymmetry": 0.19, "isotope": "17O", "quadrupole_coupling_size_MHz": 5.67, "highest_NQR_line_MHz": 1.69}, "O11": {"Vzz_1e21_V_per_m2": 5.35, "asymmetry": 0.37, "isotope": "17O", "quadrupole_coupling_size_MHz": 3.31, "highest_NQR_line_MHz": 0.968}, "O12": {"Vzz_1e21_V_per_m2": 5.7, "asymmetry": 0.14, "isotope": "17O", "quadrupole_coupling_size_MHz": 3.53, "highest_NQR_line_MHz": 1.05}, "O13": {"Vzz_1e21_V_per_m2": 7.32, "asymmetry": 0.67, "isotope": "17O", "quadrupole_coupling_size_MHz": 4.53, "highest_NQR_line_MHz": 1.27}, "O14": {"Vzz_1e21_V_per_m2": 5.17, "asymmetry": 0.32, "isotope": "17O", "quadrupole_coupling_size_MHz": 3.2, "highest_NQR_line_MHz": 0.942}, "O15": {"Vzz_1e21_V_per_m2": 8.56, "asymmetry": 0.23, "isotope": "17O", "quadrupole_coupling_size_MHz": 5.3, "highest_NQR_line_MHz": 1.57}}}, "structure": {"cell": {"a": 12.765, "b": 7.346, "c": 15.123, "beta": 105.09}, "sites": [["Rb", "4a", 0, 0.1237, 0], ["Rb", "4a", 0.0167, 0.3682, 0.3319], ["Ti", "4a", 0.283, 0.2601, 0.9274], ["Si", "4a", 0.0578, 0.1787, 0.7673], ["Si", "4a", 0.2222, 0.4315, 0.5615], ["Si", "4a", 0.2359, 0.0743, 0.2778], ["Si", "4a", 0.2871, 0.0278, 0.5906], ["Si", "4a", 0.3242, 0.4488, 0.2665], ["Si", "4a", 0.4962, 0.1022, 0.0775], ["O", "4a", 0.0443, 0.3012, 0.6762], ["O", "4a", 0.0971, 0.4997, 0.5501], ["O", "4a", 0.1057, 0.0214, 0.2498], ["O", "4a", 0.1343, 0.2765, 0.8545], ["O", "4a", 0.2164, 0.2096, 0.556], ["O", "4a", 0.2374, 0.1405, 0.027], ["O", "4a", 0.2364, 0.2968, 0.2808], ["O", "4a", 0.2694, 0.4937, 0.9811], ["O", "4a", 0.2897, 0.0074, 0.1972], ["O", "4a", 0.2975, 0.4886, 0.6608], ["O", "4a", 0.2981, 0.02, 0.8716], ["O", "4a", 0.3355, 0.3819, 0.8336], ["O", "4a", 0.4148, 0.0625, 0.5914], ["O", "4a", 0.4369, 0.2398, 0.9991], ["O", "4a", 0.441, 0.3445, 0.2892]], "relaxed_in": "r²SCAN", "starting_structure": "a measured one from the Crystallography Open Database"}, "ground_state": {"method": "r²SCAN", "program": "dft", "energy_above_hull_meV_per_atom": 0, "magnetic_order": "none"}, "run_times": {"this_property": ["r²SCAN single point with electric field gradients (48 atoms, 64 k-points): 29 s on 16 vCPUs (AMD EPYC)."]}}